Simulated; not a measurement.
{"property": "migration barrier of a dopant or an impurity", "host": "Y2O3", "host_structure": "bixbyite", "guest": "Pt", "defect": "interstitial Pt", "charge": 2, "unpaired_electrons": 0, "choice_of_charge": "A rough first look in r²SCAN tried the charges +2, +1 and 0. This one was taken as the lowest of those over part of the gap. It needn't be the stable one at a given Fermi level.", "definition": "The highest point of the lowest path that was found on which the guest can travel without end in at least one direction, counted from the defect's lowest form (a form is a relaxed local minimum), at a fixed charge and spin. As for diffusion in equilibrium, the path needn't pass through that form, though a guest that starts there has to get out of it first. The guest may take a host atom's site while that atom stays beside it (within 3.3 Å for the lowest form, unless the path has a lower one, and about 4.7 Å on the way, or 0.3 Å more in the larger cell). It leaves out the energy to form the defect, and any trapping at others.", "method": "Plane-wave PAW DFT in our DFT code, on the host's r²SCAN lattice, with the supercell fixed and all atoms free. Forms were relaxed from many starts and joined by climbing-image elastic bands, in r²SCAN at 420 eV, in 80 sites with one mean-value k-point. The search then went on from its low forms and hops in 320 sites with the Γ point. In all it took 177 relaxations and 125 bands in r²SCAN. r²SCAN's barrier is from single points on the deciding structures, at 520 eV with one mean-value k-point. HSE06's adds to each of those the change from r²SCAN to HSE06 in the 80-site cell, where both relaxed the forms and the bands. HSE06 had no search of its own. The barrier has no spin polarisation. Single points at 420 eV, with the searches' k-points, then tested the lowest form and the highest saddle against r²SCAN's triplet and, if that lay under 2.5 eV above, against a start with opposite spins. Warnings about magnetism can come from those. A charged cell has a uniform background, and no correction, which would nearly cancel in a barrier. There is no zero-point, thermal, spin–orbit or added dispersion term.", "known_errors": "Against measured barriers of interstitials, r²SCAN missed 13 in covalent semiconductors, mostly silicon, by 0.11 eV on average (at worst 0.75 too low); 5 of H, Li and He in TiO₂, SnO₂ and In₂O₃ by 0.42 eV on average (at worst 1.15 too low); and 10 loosely measured ones, most in nitrides, by 0.43 eV on average (at worst 1.15 too low). HSE06 did about as well. None was of a halogen or in HfO₂, ZrO₂ or Al₂O₃, and a measured barrier can include trapping or be along a harder direction. The search can miss a lower form or path. A second one, with other random starts and twice the effort, moved 3 of 97 barriers by over 0.1 eV. VASP, on the same structures, came within 0.02 eV of 18 r²SCAN barriers of closed-shell defects in hosts with a gap, on average, and 0.11 at worst.", "migration_barrier_eV": {"r2SCAN": 1.35, "HSE06": 1.47}, "r2SCAN_barrier_is_for_travel": "in all three dimensions", "directions": {"about": "These are r²SCAN's as relaxed, and those by extent count from form A. Directions and planes are in the conventional cell, and stand for their equivalents, which together may span more dimensions than one path does. All but the lowest had a lighter search, and so are upper bounds.", "r2SCAN_barriers_by_extent_of_travel_eV": {"in all three dimensions": 1.35}}, "path": {"about": "Structures and energies here are r²SCAN's as relaxed, before the final single points, and energies count from form A. A letter stands for all of a form's copies by symmetry, and a hop may be taken either way. Up to five of the lowest forms are listed, with those on the path. Other atoms than those named may lie well off their sites.", "forms": {"A": {"r2SCAN_energy_eV": 0.0, "is": "Pt between the sites. Nearest to the guest are 4 O at 2.08 Å."}, "B": {"r2SCAN_energy_eV": 0.07, "is": "Pt between the sites. Nearest to the guest are 4 O at 1.98 to 2.10 Å."}, "C": {"r2SCAN_energy_eV": 0.09, "is": "Pt between the sites. Nearest to the guest are 4 O at 1.97 to 2.09 Å."}, "D": {"r2SCAN_energy_eV": 0.43, "is": "Pt between the sites. Nearest to the guest are 4 O at 2.07 to 2.15 Å."}, "E": {"r2SCAN_energy_eV": 0.47, "is": "Pt between the sites, with a displaced Y atom 2.7 Å from it. Nearest to the guest are 4 O at 2.03 to 2.10 Å."}, "F": {"r2SCAN_energy_eV": 0.82, "is": "Pt between the sites. Nearest to the guest are 2 O at 1.98 to 1.99 Å and 2 O at 2.21 Å."}, "G": {"r2SCAN_energy_eV": 0.84, "is": "Pt between the sites. Nearest to the guest are 4 O at 2.02 to 2.11 Å."}}, "hops": [{"hop": 1, "between": ["F", "B"], "largest_moves": "O by 0.7 Å and Pt by 0.6 Å", "r2SCAN_energies_along_it_eV": [0.82, 0.94, 0.6, 0.16, 0.07]}, {"hop": 2, "between": ["B", "G"], "largest_moves": "Pt by 1.1 Å", "r2SCAN_energies_along_it_eV": [0.07, 0.18, 0.56, 1.35, 0.84], "is_the_highest": true}, {"hop": 3, "between": ["D", "G"], "largest_moves": "Pt by 0.8 Å and Y by 0.7 Å", "r2SCAN_energies_along_it_eV": [0.43, 0.66, 1.0, 0.89, 0.84]}, {"hop": 4, "between": ["D", "D"], "largest_moves": "O by 0.7 Å, O by 0.7 Å and O by 0.6 Å", "r2SCAN_energies_along_it_eV": [0.43, 0.62, 1.12, 0.67, 0.43]}], "a_sequence_of_hops_that_repeats": [1, 1, 2, 3, 4, 3, 2], "at_the_highest_saddle": "Nearest to the guest are 3 O at 1.99 to 2.14 Å.", "r2SCAN_top_of_the_lowest_path_found_that_passes_through_A_as_relaxed_eV": 2.41}, "r2SCAN_as_relaxed_by_sites_in_the_supercell_eV": {"80": 1.56, "320": 1.35, "80, for the larger cell's form and saddle": 1.56}, "structures": {"about": "The cells are the host's r²SCAN ones. The atoms are those within 4.5 Å of the guest, in Å from it, as r²SCAN relaxed them. The saddle needn't lie beside the lowest form.", "space_group": "Ia-3 (206)", "conventional_cell_ang": [[10.609, 0.0, 0.0], [0.0, 10.609, 0.0], [0.0, 0.0, 10.609]], "supercell_ang": [[-10.609, 10.609, 10.609], [10.609, -10.609, 10.609], [10.609, 10.609, -10.609]], "lowest_form": ["Pt 0.00 0.00 0.00", "O 1.13 -1.01 -1.42", "O -1.13 1.02 1.42", "O -1.01 1.38 -1.19", "O 1.01 -1.38 1.19", "O -1.81 -1.40 -1.32", "O 1.81 1.40 1.32", "Y -0.14 -2.79 -0.41", "Y 0.14 2.79 0.41", "Y -2.82 0.23 -0.08", "Y 2.82 -0.23 0.08", "Y -0.41 -0.07 -2.85", "Y 0.41 0.07 2.86", "O 1.26 1.12 -3.71", "O -1.25 -1.12 3.71", "O -1.17 -3.71 1.27", "O 1.17 3.71 -1.26", "O -3.73 -1.31 1.16", "O 3.73 1.31 -1.16", "O 1.57 -4.00 -1.16", "O -1.57 4.00 1.16"], "highest_saddle": ["Pt 0.00 0.00 0.00", "O 1.65 1.12 0.07", "O -1.27 -1.58 -0.21", "O -0.46 0.78 1.94", "O -0.62 0.67 -2.44", "O 1.73 -1.84 -0.69", "Y -2.36 -0.54 1.47", "Y 0.92 -0.98 -2.55", "Y 0.49 2.73 1.07", "Y 0.41 -2.81 1.06", "Y 3.15 -0.47 0.74", "O 1.96 -1.57 2.30", "O -0.95 -1.99 2.66", "O -3.41 0.55 -0.17", "O -0.90 3.39 -0.58", "Y -2.46 2.10 -1.50", "Y 0.49 -0.53 3.70", "O 2.19 0.70 -3.08", "Y 2.81 2.26 -1.59", "O -0.76 -2.09 -3.26", "Y -1.92 -3.22 -1.63", "O 1.97 3.89 -0.21", "O -0.60 -4.40 -0.12"]}, "warnings_in_any_run_including_those_set_aside": {"cutoff_below_recommended": "The cutoff of 420 eV is below the recommended 500 eV.", "changed_orbitals": "An atom's p, d or f electrons moved to other orbitals or atoms between two SCF runs.", "neb_electronic_states": "The barrier may be based on energies from two different electronic states.", "neb_end_point": "The last end point is at least 0.289 eV higher than another geometry on the same side of the energy maximum, so the barrier from this end point is underestimated.", "lost_moment": "An atom or the cell lost its initial magnetic moment."}, "run_times": ["a first look at one charge, with several r²SCAN relaxations side by side, in our DFT code (81 atoms): 275 s on 16 vCPUs (AMD EPYC).", "a stretch of the search, which is many r²SCAN relaxations and elastic bands, in our DFT code, 3 runs (81 to 321 atoms): 4,668 to 6,347 s each on 16 vCPUs (AMD EPYC).", "r²SCAN single point, in our DFT code, 2 runs (81 atoms): 20 to 23 s each on 16 vCPUs (AMD EPYC).", "r²SCAN single point, at the higher cutoff and on the finer mesh, in our DFT code, 4 runs (321 atoms): 188 to 220 s each on 16 vCPUs (AMD EPYC).", "relaxations in r²SCAN and then in HSE06, in our DFT code, 3 runs (81 atoms): 81 to 122 s each on 16 vCPUs (AMD EPYC).", "elastic bands in r²SCAN and then in HSE06, with their ends' relaxations, in our DFT code (81 atoms): 430 s on 16 vCPUs (AMD EPYC).", "HSE06 single point, in our DFT code (81 atoms): 67 s on 16 vCPUs (AMD EPYC).", "r²SCAN single points that test a closed shell against spin-polarised states, in our DFT code (321 atoms): 663 s on 16 vCPUs (AMD EPYC).", "r²SCAN and HSE06 single points that test a closed shell against spin-polarised states, in our DFT code, 2 runs (81 atoms): 391 to 412 s each on 16 vCPUs (AMD EPYC)."]}